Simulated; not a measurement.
{"formula": "Gd2SiO4Te", "space_group": "Pbcm", "property": "band gap and magnetic moments under pressure", "method": {"name": "r²SCAN, from cells of slightly less and more volume with the shape and atoms relaxed, at 0 K", "program": "dft", "known_error": "In our tests of r²SCAN on nine mostly stiff crystals without moments, the gap's dE/d ln V was on average 1.0 eV from the measured one and its dE/dP 7 meV per GPa, though a soft crystal's error per GPa can be many times that, and those tests say nothing of a magnet's slopes."}, "notes": ["The slopes leave out spin–orbit coupling, which can change them.", "The remaining notes are on the crystal's structure and ground state.", "The gap in r²SCAN is typically 20 to 30% too narrow, by our tests.", "With spin–orbit coupling a gap in r²SCAN is usually too narrow, so it needn't be nearer the real one than the gap without.", "r²SCAN can choose the wrong magnetic order, or give one to a crystal that really has none."], "caution": "Some of these results are doubtful; see the notes after them.", "structure": {"cell": {"a": 6.189, "b": 7.077, "c": 11.11}, "sites": [["Gd", "4c", 0.1109, 0.25, 0], ["Gd", "4d", 0.3889, 0.5345, 0.25], ["Si", "4c", 0.6127, 0.25, 0], ["O", "8e", 0.2296, 0.5736, 0.034], ["O", "8e", 0.4483, 0.2342, 0.6164], ["Te", "4d", 0.0943, 0.911, 0.25]], "relaxed_in": "r²SCAN", "starting_structure": "a measured one from the Crystallography Open Database"}, "values": {"gap_slope_with_pressure_meV_per_GPa": null, "gap_slope_with_log_volume_eV": null, "least_direct_gap_slope_with_log_volume_eV": -4.38, "log_moment_slope_with_log_volume": 0.02, "hydrostatic_bulk_modulus_GPa": 118}, "ground_state": {"method": "r²SCAN", "program": "dft", "energy_above_hull_meV_per_atom": 0, "band_gap_eV": 1.73, "band_gap_with_spin_orbit_eV": 1.49, "magnetic_order": "antiferromagnetic"}, "notes_on_the_results": {"notes": ["With 2% less and more volume (steps of 0.02 in ln V), and the shape and atoms relaxed, in the same magnetic order, the pressure changes by +2.47 and −2.25 GPa, which is a bulk modulus of 118 GPa. Each 1% of volume changes a by 0.25%, b by 0.33% and c by 0.42%.", "The r²SCAN gap changes by +71 meV when squeezed and by −87 meV when stretched. Those make no single slope, as the bottom of the conduction bands moves to another k-point when stretched. The squeezed side alone gives a dE/d ln V of −3.53 eV and the stretched side −4.35, and neither counts as a result.", "The least direct gap changes by +84 meV when squeezed and by −91 meV when stretched, so its dE/d ln V is −4.38 eV and its dE/dP is 37.2 meV per GPa.", "The integral of the spin density's size, which is 1.77 μB per atom, changes by −0.03% when squeezed and by +0.03% when stretched, so d ln m/d ln V is 0.02.", "The remaining notes are on the crystal's structure and ground state.", "The ground state's band edges weren't searched for again with spin–orbit coupling, so its gap with that may be too wide."]}, "run_times": {"this_property": ["r²SCAN relaxation in a fixed cell, 6 runs (32 atoms, 90 k-points, spin-polarised): from 61 s to 3.9 min (both of those: 3 steps) on 16 vCPUs, summing to 16 min.", "r²SCAN single point with band energies, 3 runs (32 atoms, 90 k-points, spin-polarised): from 43 s (bands at 35 k-points) to 80 s (bands at 34 k-points) on 16 vCPUs, summing to 2.8 min.", "Together these used 5.0 vCPU-hours."]}}